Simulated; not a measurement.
{"formula": "TbFe2Zn20", "space_group": "Fd-3m", "property": "Bader charges", "method": {"name": "r²SCAN, with Bader's analysis of the density", "program": "our DFT code", "known_error": "In our tests on ten compounds of lanthanides with 4f in the core, our DFT code's charge on the lanthanide was 0.03 to 0.08 e higher than VASP's, and no other element's differed by more."}, "notes": ["Sites are numbered by element in the order of the structure's list, and are given only where an element's atoms differ by 0.05 e or more.", "A Bader charge is not an oxidation state: in a salt it's usually smaller, and in an alloy it also counts how the atoms share the space.", "Our own script averages the atoms' charges, and gives any maximum of the density on a bond between two like atoms of a non-metal or metalloid to those atoms.", "Electrons between the atoms, as in an electride, count as an atom's unless the density has a maximum there.", "The remaining notes are on the crystal's structure and ground state.", "Tb is calculated as trivalent, with its 4f electrons held in the core, so their moment and levels are left out. Its PAW file is pslibrary's, regenerated with an added f projector that was set by agreement with VASP.", "r²SCAN puts the magnetic metals Cr, Fe and Co too low in energy beside many of their compounds, so one that has been made can seem unstable, most of all where that element is among its competing phases.", "r²SCAN can give a metal moments that are too large, or that the real one lacks, and can choose the wrong order."], "caution": "The crystal's structure or ground state is in some doubt; see the notes after the results.", "values": {"mean_charges_e": {"Tb": 1.38, "Fe": -0.17, "Zn": -0.05}, "charges_of_unlike_sites_e": {"Zn1": -0.13, "Zn2": -0.02, "Zn3": -0.06}, "mean_basin_volumes_Å3": {"Tb": 16.8, "Fe": 12.5, "Zn": 14.7}}, "structure": {"origin_choice": 2, "cell": {"a": 13.91}, "sites": [["Tb", "8a", 0.125, 0.125, 0.125], ["Fe", "16d", 0.5, 0.5, 0.5], ["Zn", "16c", 0, 0, 0], ["Zn", "48f", 0.4894, 0.125, 0.125], ["Zn", "96g", 0.0588, 0.0588, 0.3266]], "relaxed_in": "r²SCAN", "starting_structure": "a calculated one from the Materials Project"}, "ground_state": {"method": "r²SCAN", "program": "our DFT code", "energy_above_hull_meV_per_atom": 23, "magnetic_order_without_4f_moments": "ferromagnetic", "kind_of_order_is_decided_in_this_method": false}, "notes_on_the_results": {"notes": ["The remaining notes are on the crystal's structure and ground state.", "The magnetic order is undecided, since the lowest states are too close to rank with confidence."]}, "run_times": {"this_property": ["Our DFT code, r²SCAN single point with Bader charges (46 atoms, 5×5×5 k-mesh, spin-polarised): 2.7 min on 16 vCPUs (Intel Xeon)."]}}